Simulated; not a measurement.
{"formula": "Y2CoNi3As4", "space_group": "P-4m2", "property": "magnetic moments under pressure", "method": {"name": "r²SCAN, from cells of slightly less and more volume with the shape and atoms relaxed, at 0 K", "program": "dft", "known_error": "In our tests of r²SCAN on three strongly magnetic metals, the net moment's fall with pressure was within 12% of the measured one in two of them, but three times too small in YFe₂, and in 29 crystals whose d ln m/d ln V was 1 or more, another meta-GGA found no magnetic order in half, and typically differed by a factor of two in the rest."}, "notes": ["The remaining notes are on the crystal's structure and ground state.", "r²SCAN puts the magnetic metals Cr, Fe and Co too low in energy beside many of their compounds, so one that has been made can seem unstable, most of all where that element is among its competing phases.", "r²SCAN can give a metal moments that are too large, or that the real one lacks, and can choose the wrong order."], "caution": "The crystal's structure or ground state is in some doubt; see the notes after the results.", "values": {"log_moment_slope_with_log_volume": 1.16, "hydrostatic_bulk_modulus_GPa": 131}, "structure": {"cell": {"a": 4.102, "c": 9.451}, "sites": [["Y", "2g", 0, 0.5, 0.2476], ["Co", "1a", 0, 0, 0], ["Ni", "1b", 0.5, 0.5, 0], ["Ni", "2g", 0, 0.5, 0.6209], ["As", "1c", 0.5, 0.5, 0.5], ["As", "1d", 0, 0, 0.5], ["As", "2g", 0, 0.5, 0.8664]], "relaxed_in": "r²SCAN", "starting_structure": "a calculated one from the Alexandria database"}, "ground_state": {"method": "r²SCAN", "program": "dft", "energy_above_hull_meV_per_atom": 65, "magnetic_order": "ferromagnetic", "kind_of_order_is_decided_in_this_method": false}, "notes_on_the_results": {"notes": ["With 2% less and more volume (steps of 0.02 in ln V), and the shape and atoms relaxed, in the same magnetic order, the pressure changes by +2.74 and −2.49 GPa, which is a bulk modulus of 131 GPa. Each 1% of volume changes a by 0.37% and c by 0.26%.", "The integral of the spin density's size, which is 0.21 μB per atom, changes by −2.31% when squeezed and by +2.33% when stretched, so d ln m/d ln V is 1.16. The net moment changes by −0.011 and +0.010 μB per formula unit.", "The remaining notes are on the crystal's structure and ground state.", "The magnetic order is undecided, since the lowest states are too close to rank with confidence."]}, "run_times": {"this_property": ["r²SCAN relaxation in a fixed cell, 5 runs (10 atoms, 576 k-points, spin-polarised): from 30 s (4 steps) to 61 s (2 steps) on 16 vCPUs, summing to 3.4 min."]}}